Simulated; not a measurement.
{"material": "amorphous SiO₂/largely crystalline HfO₂ with an oxide layer of 50% Ac and 50% Sn", "family": "dipole layers between amorphous silica and largely crystalline hafnia", "design": {"dopant": "Ac", "codopant": "Sn", "share": 50}, "added_cations_1e14_per_cm2": {"Ac": 3.63, "Sn": 3.63}, "method": "Learned potentials made this structure. NEP89 quenched the two films, and PET-MAD relaxed them, and then, with every mass set to 25 u, melted the middle of the stack at 5000 K, held it at 3200 K for 4.5 ps, cooled it to 1400 K in 9 ps and then to 100 K, and relaxed it. r²SCAN at 500 eV (PAW, Γ point, dipole correction) then relaxed it for up to 12 steps, towards 0.12 eV/Å. Atoms tagged 0 stayed where the potentials put them, and those tagged 2 moved as one body. The undoped stacks' and crystalline oxides' values were calculated beforehand in the DFT code, with the same PAW files. A threshold shift is the vacuum step of a blank, which is the same stack with a layer of HfO₂, less this stack's.", "check_against_measurements": "This method missed its check: for six elements, differences between mean shifts were 0.32 V off, where 0.25 was allowed and predicting no change gives 0.44. That supports a large change's direction, and not its size. The other quantities are unchecked. No measured shift was compared for Ac. No measured shift was compared for Sn.", "limits": "There is no silicon channel, gate metal or fixed charge, and the layer was put at the interface by hand. The potentials have no explicit long-range electrostatics. PET-MAD's energies favour large dipoles more than r²SCAN's do, so it probably exaggerates differences between layers. The slab's free faces can set its gap. The melt's height is fixed by an assumed volume for each oxide, which the added thickness mostly repeats.", "note": "This is one small glass. Its step scatters from glass to glass by 0.6 to 1.2 V, depending on the layer, so only the mean of many is a prediction. A state's shares are as the DFT code divides it among the atoms, and another division would give other shares.", "zero_of_the_shifts": "The blank only adds HfO₂ to HfO₂, which should shift nothing, yet its vacuum step lies 0.26 ± 0.05 V from that of the stack with no layer, for an unknown cause. So the zero of these shifts is unsure by about that much, and those from the blank were mostly more negative than the measured ones.", "threshold_shift_of_all_cells_V": {"mean": -0.503, "standard_error": 0.077, "cells": 111, "mean_from_the_stack_with_no_layer": -0.244}, "r2SCAN": {"vacuum_step_hafnia_less_silica_eV": -1.336, "slab_gap_eV": 2.923, "highest_filled_state_shares": {"O": 0.94, "Si": 0.03, "Hf": 0.0, "Sn": 0.0, "Ac": 0.03}, "lowest_empty_state_shares": {"O": 0.57, "Si": 0.03, "Hf": 0.02, "Sn": 0.36, "Ac": 0.02}, "threshold_shift_V": -0.289, "largest_force_left_eV_per_angstrom": 0.061, "dopants": {"Ac": {"effective_coordination_number": 5.78, "oxygen_bond_angstrom": 2.539, "share_of_its_oxygens_on_Si": 0.45, "share_of_its_oxygens_on_Hf": 0.41}, "Sn": {"effective_coordination_number": 5.19, "oxygen_bond_angstrom": 2.045, "share_of_its_oxygens_on_Si": 0.33, "share_of_its_oxygens_on_Hf": 0.44}}, "Si_O_Si_bridges": 42, "oxygens_on_one_Si": 12, "O_O_bonds": 0}, "structure_from_the_learned_potentials": {"cell_angstrom": [10.5, 10.5, 29.0], "elements": "O Si O O O O O O O O O O O Si Si Si O O Si Si O O O O Si Si O Si Si O Si O Si O O O O Si O Si Si O O O Si O O O O O Si O O O O O O O Si O Si O Si O O Si Si Si Si O O O O Hf O O O Hf O O O Hf O O Hf O O Hf Hf O O Hf O O O O Hf O O O O Hf Hf O Hf O Hf Hf O Hf O O O Hf O O Hf O O Hf O O O Hf Hf O Hf O O O O Hf Hf O O Hf O O O O O Hf O O O Sn Ac O O O Sn O O Ac O O O O O Ac O O Sn Ac Sn O", "tags": "1001100011101111001100100000111001101100011111010110100111100001110011001211212221112211222111111221212222212112122211212211211122122112211122211111111111111111111111", "positions_angstrom": [[0.228, 8.388, 15.984], [8.002, 7.991, 5.91], [7.133, 3.147, 7.281], [7.838, 6.552, 9.395], [10.295, 3.359, 10.215], [8.863, 3.274, 5.373], [6.727, 7.056, 5.523], [1.797, 2.548, 8.36], [3.036, 6.417, 10.788], [3.146, 6.963, 15.473], [2.472, 8.189, 12.572], [3.029, 1.208, 6.446], [0.065, 4.657, 12.49], [1.005, 5.043, 13.745], [0.687, 0.618, 11.525], [4.616, 6.912, 14.82], [7.755, 9.486, 5.248], [6.931, 1.698, 5.024], [4.224, 3.096, 11.639], [4.77, 9.866, 14.795], [6.109, 5.636, 7.656], [7.339, 0.576, 7.384], [0.504, 0.918, 9.946], [2.779, 5.827, 8.262], [5.842, 5.8, 6.069], [6.678, 1.872, 8.151], [9.803, 2.257, 7.829], [6.895, 0.259, 5.826], [4.87, 9.27, 9.38], [3.102, 2.701, 12.702], [9.929, 3.327, 11.811], [10.271, 7.116, 8.041], [10.006, 3.238, 6.51], [3.865, 9.228, 10.647], [5.057, 1.694, 11.254], [5.298, 10.439, 5.828], [5.258, 5.551, 9.931], [6.426, 1.004, 10.764], [10.113, 4.796, 6.956], [2.876, 5.554, 6.662], [8.895, 7.682, 8.7], [7.14, 2.013, 9.689], [7.491, 0.4, 11.866], [9.1, 8.79, 9.839], [3.122, 6.702, 12.366], [4.271, 10.018, 13.248], [8.03, 8.326, 7.495], [3.488, 3.822, 10.298], [1.516, 6.285, 6.077], [4.582, 6.809, 13.127], [3.223, 9.552, 12.088], [4.183, 9.732, 7.994], [10.384, 9.868, 12.058], [0.881, 2.665, 5.861], [4.234, 6.1, 5.938], [1.098, 3.931, 14.884], [5.608, 5.756, 15.275], [6.09, 10.196, 9.866], [3.611, 5.345, 9.715], [3.01, 3.944, 6.468], [10.464, 6.344, 6.617], [6.355, 4.455, 5.254], [4.367, 0.51, 7.031], [0.167, 1.939, 12.399], [2.208, 0.296, 11.964], [6.253, 6.435, 9.018], [2.219, 2.569, 6.78], [7.271, 3.165, 5.668], [0.349, 2.295, 9.089], [5.539, 7.869, 9.025], [9.401, 7.14, 5.611], [5.075, 1.674, 7.934], [6.714, 9.879, 19.85], [9.074, 10.178, 23.548], [8.36, 7.63, 18.134], [0.386, 5.005, 19.833], [5.574, 8.714, 22.155], [9.112, 6.565, 19.776], [2.074, 0.937, 21.968], [2.075, 3.462, 22.156], [7.325, 0.971, 23.924], [7.554, 9.484, 17.911], [10.243, 5.663, 17.205], [1.65, 10.424, 18.154], [7.324, 7.596, 22.444], [3.823, 6.222, 23.916], [3.733, 7.503, 20.383], [10.465, 10.165, 16.9], [2.075, 10.179, 23.549], [3.826, 9.03, 23.976], [9.072, 0.932, 21.965], [5.548, 8.133, 19.79], [4.093, 3.162, 16.25], [9.332, 2.75, 18.153], [5.83, 0.567, 15.125], [5.66, 3.526, 18.479], [5.897, 4.86, 20.029], [3.825, 0.972, 23.919], [2.075, 8.712, 22.157], [2.225, 5.127, 17.756], [5.575, 6.188, 21.963], [3.595, 3.589, 18.222], [3.824, 2.347, 22.449], [9.074, 3.457, 22.16], [5.575, 4.931, 23.545], [7.321, 3.782, 23.974], [3.823, 7.598, 22.446], [0.359, 4.006, 18.195], [7.323, 9.03, 23.971], [3.471, 9.494, 17.762], [3.474, 10.074, 15.786], [0.326, 3.779, 23.974], [3.86, 10.074, 19.728], [5.575, 10.18, 23.548], [9.076, 8.709, 22.156], [0.322, 6.22, 23.924], [8.937, 1.513, 19.634], [3.817, 2.203, 20.254], [9.078, 6.181, 21.964], [2.169, 1.072, 19.802], [2.069, 6.186, 21.966], [3.825, 3.781, 23.974], [3.729, 4.857, 19.852], [2.154, 6.331, 19.75], [0.324, 7.592, 22.45], [6.94, 1.057, 18.01], [5.56, 1.036, 19.66], [5.454, 8.846, 17.852], [0.325, 9.028, 23.976], [7.324, 6.223, 23.916], [1.883, 2.573, 18.359], [2.074, 4.93, 23.548], [7.323, 2.344, 22.45], [0.412, 7.463, 20.282], [0.248, 0.994, 15.518], [0.325, 2.344, 22.448], [5.574, 3.464, 22.154], [5.68, 6.345, 18.803], [4.377, 1.16, 17.885], [8.544, 9.4, 13.823], [5.577, 0.938, 21.967], [9.075, 4.929, 23.548], [0.322, 0.969, 23.92], [8.52, 10.093, 16.297], [7.883, 4.975, 19.505], [1.415, 6.69, 16.469], [7.022, 5.296, 12.985], [8.64, 7.248, 12.426], [2.337, 7.73, 18.039], [7.355, 7.432, 20.458], [9.396, 7.696, 14.387], [5.317, 4.06, 12.287], [8.219, 6.283, 14.98], [8.491, 1.271, 14.332], [2.42, 5.483, 13.123], [0.333, 1.863, 20.317], [7.176, 2.228, 20.374], [5.363, 8.378, 15.028], [8.431, 3.268, 12.395], [2.44, 2.015, 14.727], [0.502, 6.419, 14.497], [9.343, 10.289, 18.72], [5.786, 2.038, 16.611], [7.355, 5.348, 16.929], [8.605, 9.129, 11.722], [7.227, 3.046, 15.662]]}, "structure_after_r2SCAN": {"cell_angstrom": [10.5, 10.5, 29.0], "elements": "O Si O O O O O O O O O O O Si Si Si O O Si Si O O O O Si Si O Si Si O Si O Si O O O O Si O Si Si O O O Si O O O O O Si O O O O O O O Si O Si O Si O O Si Si Si Si O O O O Hf O O O Hf O O O Hf O O Hf O O Hf Hf O O Hf O O O O Hf O O O O Hf Hf O Hf O Hf Hf O Hf O O O Hf O O Hf O O Hf O O O Hf Hf O Hf O O O O Hf Hf O O Hf O O O O O Hf O O O Sn Ac O O O Sn O O Ac O O O O O Ac O O Sn Ac Sn O", "tags": "1001100011101111001100100000111001101100011111010110100111100001110011001211212221112211222111111221212222212112122211212211211122122112211122211111111111111111111111", "positions_angstrom": [[0.081, 8.55, 15.767], [8.002, 7.991, 5.91], [7.133, 3.147, 7.281], [7.844, 6.55, 9.38], [10.316, 3.418, 10.161], [8.863, 3.274, 5.373], [6.727, 7.056, 5.523], [1.797, 2.548, 8.36], [2.989, 6.399, 10.758], [3.075, 7.172, 15.33], [2.372, 8.196, 12.502], [3.029, 1.208, 6.446], [0.047, 4.701, 12.439], [0.952, 5.12, 13.701], [0.602, 0.649, 11.502], [4.559, 7.054, 14.722], [7.755, 9.486, 5.248], [6.931, 1.698, 5.024], [4.115, 3.08, 11.559], [4.679, 9.974, 14.637], [6.109, 5.636, 7.656], [7.339, 0.576, 7.384], [0.437, 0.933, 9.92], [2.779, 5.827, 8.262], [5.842, 5.8, 6.069], [6.678, 1.872, 8.151], [9.803, 2.257, 7.829], [6.895, 0.259, 5.826], [4.85, 9.249, 9.367], [2.885, 2.714, 12.491], [9.912, 3.388, 11.745], [10.271, 7.116, 8.041], [10.006, 3.238, 6.51], [3.78, 9.183, 10.566], [4.946, 1.68, 11.171], [5.298, 10.439, 5.828], [5.262, 5.593, 9.958], [6.338, 1.022, 10.733], [10.113, 4.796, 6.956], [2.876, 5.554, 6.662], [8.895, 7.682, 8.7], [7.094, 2.031, 9.689], [7.411, 0.45, 11.821], [9.082, 8.83, 9.799], [3.062, 6.724, 12.328], [4.237, 10.038, 13.076], [8.03, 8.326, 7.495], [3.503, 3.819, 10.174], [1.516, 6.285, 6.077], [4.54, 6.902, 13.028], [3.134, 9.539, 11.996], [4.183, 9.732, 7.994], [10.241, 9.953, 12.066], [0.881, 2.665, 5.861], [4.234, 6.1, 5.938], [0.987, 4.077, 14.908], [5.511, 5.882, 15.191], [6.055, 10.18, 9.868], [3.612, 5.359, 9.694], [3.01, 3.944, 6.468], [10.464, 6.344, 6.617], [6.355, 4.455, 5.254], [4.367, 0.51, 7.031], [0.121, 1.994, 12.35], [2.112, 0.271, 11.902], [6.259, 6.441, 9.014], [2.219, 2.569, 6.78], [7.271, 3.165, 5.668], [0.346, 2.314, 9.078], [5.554, 7.873, 8.995], [9.401, 7.14, 5.611], [5.075, 1.674, 7.934], [6.486, 10.112, 19.634], [8.872, 10.435, 23.306], [8.214, 7.886, 17.931], [0.237, 5.234, 19.564], [5.371, 8.972, 21.912], [8.928, 6.804, 19.552], [1.872, 1.195, 21.726], [1.872, 3.72, 21.914], [7.122, 1.229, 23.681], [7.359, 9.707, 17.709], [10.118, 5.931, 17.009], [1.459, 10.663, 17.923], [7.121, 7.853, 22.202], [3.62, 6.479, 23.673], [3.535, 7.754, 20.146], [10.264, 10.301, 16.725], [1.872, 10.437, 23.307], [3.623, 9.287, 23.733], [8.87, 1.189, 21.722], [5.365, 8.328, 19.551], [3.948, 3.358, 16.027], [9.103, 3.109, 17.897], [5.693, 0.713, 14.942], [5.48, 3.732, 18.284], [5.699, 5.065, 19.82], [3.622, 1.229, 23.677], [1.872, 8.97, 21.915], [2.099, 5.371, 17.513], [5.372, 6.446, 21.72], [3.436, 3.838, 17.971], [3.621, 2.604, 22.206], [8.871, 3.715, 21.917], [5.372, 5.188, 23.302], [7.118, 4.039, 23.732], [3.62, 7.856, 22.204], [0.224, 4.242, 17.911], [7.12, 9.287, 23.729], [3.283, 9.733, 17.566], [3.345, 10.215, 15.568], [0.123, 4.036, 23.732], [3.626, 10.349, 19.516], [5.372, 10.438, 23.306], [8.873, 8.966, 21.914], [0.119, 6.477, 23.682], [8.725, 1.832, 19.352], [3.614, 2.454, 20.011], [8.875, 6.439, 21.721], [1.966, 1.322, 19.56], [1.866, 6.444, 21.723], [3.622, 4.038, 23.732], [3.544, 5.092, 19.634], [1.972, 6.56, 19.517], [0.121, 7.85, 22.207], [6.77, 1.306, 17.807], [5.361, 1.275, 19.438], [5.253, 9.081, 17.648], [0.122, 9.286, 23.733], [7.121, 6.48, 23.673], [1.728, 2.811, 18.099], [1.871, 5.188, 23.305], [7.12, 2.602, 22.207], [0.22, 7.704, 20.056], [0.07, 1.121, 15.378], [0.122, 2.601, 22.206], [5.371, 3.721, 21.911], [5.508, 6.552, 18.592], [4.204, 1.346, 17.644], [8.304, 9.389, 13.711], [5.374, 1.195, 21.725], [8.872, 5.187, 23.306], [0.119, 1.227, 23.677], [8.332, 10.256, 16.103], [7.696, 5.209, 19.353], [1.311, 6.909, 16.253], [6.905, 5.331, 12.859], [8.672, 7.269, 12.278], [2.138, 7.967, 17.835], [7.176, 7.69, 20.224], [9.288, 7.75, 14.235], [5.191, 3.989, 12.295], [8.171, 6.296, 14.808], [8.318, 1.369, 14.134], [2.404, 5.501, 13.118], [0.125, 2.148, 20.056], [6.973, 2.489, 20.145], [5.311, 8.515, 14.917], [8.395, 3.329, 12.261], [2.282, 2.072, 14.59], [0.465, 6.562, 14.324], [9.134, 10.579, 18.517], [5.61, 2.223, 16.364], [7.3, 5.386, 16.768], [8.499, 9.163, 11.654], [7.054, 3.189, 15.421]]}, "run_times": ["melt and quench of 2 cells with the learned potential PET-MAD, 64 runs (166 atoms): 2,729 to 7,114 s each on 4 vCPUs (AMD EPYC, Intel Xeon).", "r²SCAN relaxation, 127 runs (166 atoms): 375 to 3,554 s each on 16 vCPUs (AMD EPYC, Intel Xeon).", "HSE06 single point, 3 runs (166 atoms): 745 to 1,917 s each on 16 vCPUs (AMD EPYC, Intel Xeon)."]}